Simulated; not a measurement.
{"formula": "Se", "space_group": "P3_121", "property": "lattice thermal conductivity", "of": {"temperature_K": 300}, "method": {"name": "the phonons' Boltzmann equation with three-phonon, four-phonon and isotope scattering, and wave-like tunnelling between branches, on forces from r²SCAN+rVV10", "program": "The DFT code, phono3py 4.13 and FourPhonon 1.3, with our own scripts for the force constants", "known_error": "In our test of r²SCAN+rVV10 near 300 K on 14 crystals of layers or chains, and none of molecules, it was typically a factor of 1.4 from the measured value, and mostly too high."}, "notes": ["The conductivity is a mean over directions, for the perfect lattice as it is at 0 K, whether or not that survives to this temperature.", "The force constants were fitted to the forces in 128 randomly displaced supercells.", "Across weak bonds the value is the least sure: in three layered crystals, other random supercells moved it by 11 to 24%, and the ratio of the best direction to the worst by up to 37%.", "The strongest bonds set the cubic forces' share, which says little of a loosely held atom.", "The carriers' medians are weighted by the heat that each mode carries, and that of the free path needn't be the product of the other two. These medians follow whichever modes still carry the heat, so more scattering can raise them.", "The carriers' speed along a direction is only its part that way, and the figures that name no direction are of the mean.", "Branches are counted from the lowest at each wavevector.", "The phonons' mesh has 6,137 wavevectors, and a listed mode's share of the heat is that of all its equivalent wavevectors together. The modes nearest Γ also stand for the longer waves that the mesh misses, so their shares, and those of the lowest frequencies, depend on the mesh.", "Tunnelling between branches is in the conductivity, and is left out of the shares of the heat and of the medians.", "The grains' walls are taken to scatter every phonon. The values by axis within one grain have the bulk crystal's tunnelling.", "Wavevectors q are in the reciprocal axes of the conventional cell."], "caution": "The crystal's structure or ground state is in some doubt; see the notes after the results.", "values": {"conductivity_W_per_m_K": 2.3, "conductivity_by_axis_W_per_m_K": {"a": 1.0, "b": 1.0, "c": 5.0}, "isotopically_pure_conductivity_W_per_m_K": 2.4, "conductivity_in_100_nm_grains_W_per_m_K": 1.9, "conductivity_by_axis_within_one_100_nm_grain_W_per_m_K": {"a": 0.85, "b": 0.85, "c": 4.0}, "frequency_below_which_heat_is_carried_in_100_nm_grains_cm-1": {"50%": 45, "90%": 123}, "percent_of_heat_by_the_lowest_three_branches_in_100_nm_grains": 76, "lattice_thermal_diffusivity_mm2_per_s": 1.6, "isochoric_heat_capacity_MJ_per_m3_K": 1.48, "heat_carriers": {"median_free_path_nm": 12, "median_speed_km_per_s": 1.8, "median_lifetime_ps": 6.3, "percent_of_heat_capacity_that_carries_half_the_heat": 3.5}, "heat_carriers_along_the_best_direction": {"median_speed_km_per_s": 1.7, "median_lifetime_ps": 6.2, "percent_of_heat_capacity_that_carries_half_the_heat": 2.6}, "heat_carriers_along_the_worst_direction": {"median_speed_km_per_s": 0.95, "median_lifetime_ps": 6.5, "percent_of_heat_capacity_that_carries_half_the_heat": 1.9}, "frequency_below_which_heat_is_carried_cm-1": {"50%": 40, "90%": 118}, "percent_of_heat_by_frequency_cm-1": {"0 to 20": 19, "20 to 40": 33, "40 to 60": 23, "60 to 80": 5, "80 to 100": 3, "100 to 120": 8, "120 to 140": 6, "over 140": 3}, "percent_of_heat_by_branch": {"1": 26, "2": 26, "3": 28, "4": 4, "5": 10, "6": 2, "7 to 9": 3}, "modes_that_carry_the_most_heat": [{"branch": 3, "at": "q = (0, 0, 1/17)", "equivalent_wavevectors": 2, "frequency_cm-1": 16, "speed_km_per_s": 4.2, "lifetime_ps": 170, "percent_of_heat": 3.6}, {"branch": 2, "at": "q = (1/19, 0, 0)", "equivalent_wavevectors": 6, "frequency_cm-1": 7, "speed_km_per_s": 2.5, "lifetime_ps": 76, "percent_of_heat": 2.2}, {"branch": 3, "at": "q = (0, 1/19, 1/17)", "equivalent_wavevectors": 6, "frequency_cm-1": 20, "speed_km_per_s": 3.8, "lifetime_ps": 40, "percent_of_heat": 2.1}, {"branch": 3, "at": "q = (1/19, 0, 0)", "equivalent_wavevectors": 6, "frequency_cm-1": 12, "speed_km_per_s": 3.2, "lifetime_ps": 30, "percent_of_heat": 1.4}, {"branch": 3, "at": "q = (1/19, 0, 1/17)", "equivalent_wavevectors": 6, "frequency_cm-1": 22, "speed_km_per_s": 3.8, "lifetime_ps": 21, "percent_of_heat": 1.0}, {"branch": 3, "at": "q = (0, 1/19, 2/17)", "equivalent_wavevectors": 6, "frequency_cm-1": 35, "speed_km_per_s": 3.8, "lifetime_ps": 23, "percent_of_heat": 1.0}, {"branch": 3, "at": "q = (0, 0, 2/17)", "equivalent_wavevectors": 2, "frequency_cm-1": 32, "speed_km_per_s": 4.0, "lifetime_ps": 62, "percent_of_heat": 1.0}, {"branch": 2, "at": "q = (1/19, 0, 1/17)", "equivalent_wavevectors": 6, "frequency_cm-1": 10, "speed_km_per_s": 2.4, "lifetime_ps": 44, "percent_of_heat": 0.9}], "heat_capacity_weighted_anharmonic_linewidth_percent_of_frequency": 2.5, "cubic_forces_at_classical_thermal_displacements_percent_of_harmonic": 20, "four_phonon_percent_of_heat_carrying_phonons_scattering": 10, "tunnelling_percent_of_conductivity": 2}, "measured": ["Measured: thermal conductivity 2.04 W/(m K) (hexagonal, 298 K).", "Measured: thermal conductivity 0.0137 W/(cm K) (in the basal plane, 273.2 K).", "Measured: thermal conductivity 4.52 W/(m K) (along c, 300 K, compiled reference value).", "Measured: thermal conductivity 2.1 W/(m K) (hexagonal, polycrystal, 298 K).", "Measured: thermal conductivity 1.31 W/(m K) (gray, in the basal plane, 300 K).", "Measured: thermal conductivity 4.52 W/(m K) (along c, 300 K, recommended value from a compilation of measurements).", "Measured: thermal conductivity 2 W/(m K) (298 K).", "Measured: thermal conductivity 1.31 W/(m K) (gray (trigonal), in the basal plane, 298 K)."], "structure": {"cell": {"a": 4.299, "c": 5.036}, "sites": [["Se", "3a", 0.2282, 0, "1/3"]], "relaxed_in": "r²SCAN+rVV10", "starting_structure": "a measured one from the Crystallography Open Database"}, "ground_state": {"method": "r²SCAN+rVV10", "program": "dft", "energy_above_hull_meV_per_atom": 0, "magnetic_order": "none"}, "notes_on_the_results": {"notes": ["The conductivity would be 14% higher without four-phonon scattering, and 4% lower in the relaxation-time approximation.", "Our own correction for the longest sound waves, which phono3py's mesh samples poorly, gives 6% of the conductivity.", "Tunnelling isn't calculated again for the mean values without four-phonon scattering, with one isotope of each element and in grains, but is held at 0.06 W/(m K).", "By the fitted force constants, the lowest optical mode at Γ is 107 cm⁻¹, moving the atoms mostly perpendicular to c; and the lowest mode of the waves that double the cell, at L, is 45 cm⁻¹, moving the atoms mostly perpendicular to c.", "A separate calculation of its harmonic spectrum, by frozen waves, found no imaginary mode at its own wavevectors.", "The remaining notes are on the crystal's structure and ground state.", "At its size, the gap in r²SCAN+rVV10 is typically 20 to 40% too narrow, by our tests, and can be under half the real one."]}, "run_times": {"this_property": ["Drawing of randomly displaced supercells: 1 s on 4 vCPUs (AMD EPYC).", "r²SCAN+rVV10 single point, 52 runs: from 7 s (30 atoms, 8 k-points) to 25 s (30 atoms, 36 k-points) on 16 vCPUs (AMD EPYC), summing to 9.5 min.", "r²SCAN+rVV10 single point, 80 runs: from 11 s (18 atoms, 12 k-points) to 26 s (24 atoms, 12 k-points) on 4 vCPUs (AMD EPYC), summing to 23 min.", "phono3py and FourPhonon, phonon Boltzmann transport with three-phonon scattering and randomly sampled four-phonon processes, after a fit of force constants to given forces (3 atoms, 6,137 three-phonon q-points): 7.1 min on 16 vCPUs (AMD EPYC).", "Together these used 5.9 vCPU-hours."]}}